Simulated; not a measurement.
{"material": "amorphous Si₇₉B₂₁ oxide", "nominal_atomic_percent": {"B": 7.25, "O": 65.46, "Si": 27.29}, "how_its_cells_were_made": "The learned potential PET-MAD-S 1.6 cooled 6 melts of about 100 atoms (starting temperature 4300 to 4500 K) at 120 K/ps, with its pressure corrected to DFT's, to 45% of their starting temperature, and then to 300 K in a few ps. VASP, in r²SCAN+rVV10 without spin, then relaxed each glass's atoms and volume at 0 K. Springs kept the hot anions from pairing. So fast a quench leaves more disorder than a real glass has, and the composition may really crystallise or unmix.", "caution": "Some of these results are doubtful; see the notes after them.", "cell": "Number 4 of 6. One cell's values scatter about the glass's.", "atoms_in_the_cell": {"B": 6, "O": 63, "Si": 27}, "structure": {"method": "A learned potential's quench, last relaxed in r²SCAN+rVV10 by our DFT code.", "cubic_cell_side_angstrom": 10.938, "positions_angstrom": {"B": [[2.59, 9.31, 5.49], [4.96, 0.09, 7.62], [2.78, 0.44, 0.87], [2.11, 5.75, 3.55], [8.39, 7.87, 3.95], [6.42, 9.39, 8.9]], "O": [[1.54, 0.73, 7.64], [4.91, 7.46, 8.15], [1.81, 4.5, 4.01], [7.9, 0.22, 5.77], [2.88, 8.62, 4.35], [2.9, 10.18, 0.16], [5.12, 8.29, 3.17], [5.56, 8.45, 5.77], [7.57, 8.94, 4.08], [8.78, 2.38, 6.96], [10.18, 6.44, 10.61], [0.55, 6.59, 8.33], [1.27, 4.91, 10.18], [2.34, 3.52, 1.19], [3.83, 6.43, 6.01], [5.34, 10.18, 8.53], [9.19, 0.16, 8.08], [9.45, 5.59, 2.06], [10.51, 0.69, 5.85], [4.9, 3.77, 1.3], [10.24, 8.83, 7.78], [1.79, 10.38, 5.37], [8.02, 7.39, 0.72], [6.45, 8.94, 10.19], [10.93, 2.6, 8.37], [1.1, 6.68, 3.39], [10.03, 5.47, 4.55], [1.71, 7.59, 10.45], [7.69, 1.98, 0.98], [6.25, 3.23, 10.1], [5.1, 4.89, 7.64], [6.55, 2.3, 4.99], [7.21, 6.2, 8.35], [9.76, 8.02, 3.94], [7.94, 0.86, 3.24], [7.67, 10.11, 1.24], [1.95, 2.24, 9.87], [3.35, 3.79, 5.96], [0.53, 7.38, 5.85], [1.53, 0.8, 1.34], [5.52, 4.7, 4.94], [3.82, 1.29, 1.16], [3.7, 3.98, 9.91], [1.65, 2.06, 5.2], [4.56, 0.89, 6.79], [3.38, 6.19, 3.28], [9.86, 0.57, 1.4], [9.05, 9.31, 10.11], [2.87, 8.21, 1.75], [5.45, 5.73, 10.21], [5.77, 10.69, 4.3], [7.87, 4.07, 3.68], [8.15, 4.65, 0.14], [9.2, 6.73, 6.82], [8.71, 2.48, 9.65], [9.27, 4.61, 8.26], [3.14, 8.91, 6.69], [7.81, 6.64, 3.81], [0.52, 9.4, 0.91], [7.66, 4.61, 6.21], [3.57, 2.7, 3.43], [0.23, 0.37, 10.0], [7.48, 9.19, 8.06]], "Si": [[5.63, 6.07, 8.62], [4.36, 7.82, 6.65], [10.63, 7.37, 7.23], [8.79, 5.37, 3.51], [3.67, 2.8, 1.83], [3.57, 7.82, 3.13], [0.71, 6.41, 9.93], [6.9, 3.87, 4.97], [10.83, 6.89, 4.43], [4.46, 4.94, 6.14], [9.4, 3.02, 8.31], [2.61, 3.23, 4.64], [2.01, 8.82, 0.55], [2.25, 3.69, 10.51], [8.29, 5.52, 7.36], [7.73, 3.1, 10.75], [9.11, 0.84, 6.61], [9.01, 9.57, 8.52], [0.92, 1.42, 8.97], [8.92, 6.02, 0.6], [0.24, 0.05, 0.66], [7.0, 0.8, 4.55], [5.97, 9.07, 4.32], [1.18, 0.77, 6.05], [8.27, 0.63, 1.69], [5.09, 4.2, 10.67], [7.81, 8.9, 0.16]]}}, "density": {"method": "The volume that VASP's r²SCAN+rVV10 gave after the learned potential's quench.", "known_error": "It was 4% from the measured density (root mean square) in 45 oxide glasses and dense films.", "g_per_cm3": 2.32}, "thermal_conductivity": {"method": "Calculated by the harmonic theory of Allen and Feldman, in r²SCAN+rVV10 without spin, by our plane-wave PAW DFT code. That relaxed the cell's atoms again at its volume, to 0.003 eV/Å, and found its force constants by perturbation theory, at 500 eV and Γ. They were interpolated to 4×4×4 wavevectors, with the long-ranged forces of the Born charges. A mode's diffusivity sums its couplings to the others by the heat flux, and we gave that sum's delta function a Gaussian's standard deviation of 1.6 meV, which is four spacings of the lower half of the modes. The modes have Bose–Einstein statistics, and the structure is frozen at every temperature. Anharmonicity, the long free paths of sound waves, any electrons' heat and a film's interfaces are left out.", "known_error": "It usually reads low, and it failed its check on films. For about 55 bulk oxide glasses at room temperature, it gave a median 0.8 of the measured value, and 0.65 to 1.1 for eight in ten. About a quarter of those were measured as diffusivities, which we multiplied by our own heat capacities. For 19 oxide and nitride films the median was 0.8 too, but that range was 0.5 to 1.6, and it predicted the changes between one laboratory's films no better than assuming none. In–Zn and In–Ga–Zn oxides read 0.45 to 0.75, and no oxide of Hf or Zr could be checked. Other temperatures are nearly unchecked, and the cold values can be much lower still, as Si₃N₄'s was at 100 K.", "at_300_k_w_per_m_k": 0.852, "along_x_y_and_z_at_300_k_w_per_m_k": [0.779, 0.98, 0.796], "by_temperature_w_per_m_k": {"100 K": 0.414, "150 K": 0.58, "200 K": 0.699, "250 K": 0.786, "300 K": 0.852, "400 K": 0.944, "500 K": 1.0, "600 K": 1.04}}, "dielectric_response": {"method": "Perturbation theory in r²SCAN+rVV10 by our DFT code, on a shifted 2×2×2 mesh, with the ions' part from the harmonic modes at Γ. One soft mode can dominate that part in a cell.", "known_error": "These weren't themselves checked against measurements. In 356 oxide cells both constants were a median 2% above those of a method in VASP, whose static constant erred by about 25% against measured oxides. That one was 1.6 to 1.8 times too high for five of nine films with much La or Zr, and only 0.4 to 0.6 of the four highest measured constants, those of Nb₂O₅, SrTa₂O₆, LaLuO₃ and a bismuth borate.", "electronic_dielectric_constant": 2.24, "static_dielectric_constant": 3.95, "mean_born_charges_e": {"B": 2.05, "O": -1.58, "Si": 3.24}}, "notes_on_the_results": {"caution": ["In this cell, as last relaxed in r²SCAN+rVV10 by our DFT code, boron has only two neighbours within 2 Å at 1 of 6 sites. The learned potential's fast quench often leaves such atoms, which a real glass needn't have. In r²SCAN+rVV10, cells with them typically have a harmonic mode at 1,800 to 2,100 cm⁻¹, which cells without them lack."]}, "run_times": ["r²SCAN+rVV10 relaxation, perturbation theory with a field and Allen–Feldman sums in our DFT code (96 atoms): 338 s on 16 vCPUs (AMD EPYC)."]}